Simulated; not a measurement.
{"formula": "RuSbP", "space_group": "P2_1/c", "property": "optical response and colour of a metal", "method": {"name": "r²SCAN", "program": "dft", "known_error": "In our tests on 21 metals, its reflectance near 633 nm missed the measured one by 4 percentage points in the median, but by 19 to 28 in copper, TiN and AuAl₂, and in an earlier test by 38 in VN."}, "notes": ["The spectrum is that of independent particles, without local fields or spin–orbit coupling. The free electrons' damping isn't calculated, but taken as 0.1 eV. The transitions between bands are smeared by 0.1 eV, and their lifetimes, which would smooth peaks and dips, are left out.", "A reflectance is a flat surface's at normal incidence, and the colour is that of its mirror reflection in daylight. They and ε are means over polarisations. The film is free-standing and has that mean ε, and the sunlight is AM1.5G. The sphere is far smaller than the wavelength, and a value for a range is a mean over photon energy. The dip is the lowest clear local minimum from 390 to 750 nm, and its place is only rough.", "The lowest plasmon is taken as the first energy at which ε₁ rises through zero with an ε₂ under 2, or under 5 if that zero is sharp. The strongest peak of energy loss can lie far higher. Over 8 eV ε₁ often grazes zero, so the plasmon can be many eV wide, and another zero could have counted. Its energy hasn't been tested against measurement."], "structure": {"cell": {"a": 6.164, "b": 6.219, "c": 6.204, "beta": 109.62}, "sites": [["Ru", "4e", 0.1991, 0.0179, 0.1938], ["Sb", "4e", 0.3528, 0.6186, 0.1393], ["P", "4e", 0.1446, 0.1489, 0.8339]], "relaxed_in": "r²SCAN", "starting_structure": "a calculated one from the Alexandria database"}, "values": {"unscreened_plasma_energy_of_free_electrons_eV": 2.82, "least_unscreened_plasma_energy_over_polarisations_eV": 2.5, "polarisation_of_plasmon_and_onset": "in the direction in which the crystal conducts best", "lowest_plasmon_eV": 20.08, "interband_onset_eV": null, "reflectance_percent": {"450 nm": 42, "550 nm": 40, "633 nm": 39, "650 nm": 39}, "permittivity_at_633_nm": {"ε1": 9.1, "ε2": 12}, "dip_in_reflectance": {"wavelength_nm": 700, "reflectance_percent": 37}, "interband_ε2": {"0.5 eV": 72, "0.75 eV": 38, "1 eV": 23, "1.25 eV": 17, "1.5 eV": 13, "2 eV": 12, "3 eV": 17, "5 eV": 15}, "colour_CIELAB": {"L*": 70, "a*": 0, "b*": -2, "C*": 2}, "sunlight_absorbed_by_an_opaque_piece_percent": 52, "daylight_through_a_10_nm_film_percent": 33, "width_of_hyperbolic_range_eV": 0.0, "absorption_of_a_small_sphere_in_water_um2_per_um3": {"400 to 700 nm": 9.1, "700 to 1350 nm": 7.9}, "mean_interband_ε2_from_800_to_2500_nm": 29}, "ground_state": {"method": "r²SCAN", "program": "dft", "energy_above_hull_meV_per_atom": 102, "magnetic_order": "none"}, "notes_on_the_results": {"notes": ["The free electrons' plasma energy is 2.82 eV (3.0 at 22° from a, 3.0 along b and 2.5 at 41° from c). The plasmon is given for light polarised in the direction in which the crystal conducts best. That polarisation's ε₁ first rises through zero at 1.38 eV, but with an ε₂ of 14 that is too damped to count as a plasmon. The lowest zero that is sharp, or has little loss, is the plasmon at 20.08 eV.", "Up to 8 eV, the mean ε₂ of the transitions between bands has a local peak of 21 at 4.0 eV. For light polarised in the direction in which the crystal conducts best, the ε₂ of the transitions between bands is already over 1 at 0.3 eV, the lowest energy that is looked at, so no onset is given. A clear window, in which it stays under 1 just above the plasmon, is looked for only where the plasmon lies under 5 eV.", "At 633 nm, depending on the polarisation, the reflectance runs from 36 to 44%, a contrast of 8 points.", "Between 0.5 and 5 eV, a small sphere of it in water absorbs with its most prominent peak at 1.56 eV, where its cross-section for each volume is 10 μm² per μm³ and ε is 2.3 + 12i for the polarisation that absorbs most. By 5 eV that cross-section has risen further, to 36. The sphere's plasmon needs ε₁ near −3.5 and a small ε₂.", "From 4.08 eV to 4.52 eV, ε₁ is negative for one polarisation and positive for another, and that is the widest of several such stretches. But to count as hyperbolic it has to be larger in size than ε₂ in both, and no such range is 0.05 eV wide. Within that stretch it comes nearest at 4.33 eV, where ε is −1.6 + 16i at 53° from c and 1.9 + 19i at 33° from a."]}, "run_times": {"this_property": ["r²SCAN single point with independent-particle optics (12 atoms, 280 k-points, 140-point k-mesh for the optics, 160 bands, k·p interpolation between the k-points): 74 s on 16 vCPUs (Intel Xeon)."]}}